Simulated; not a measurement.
{"formula": "Ba6AsN2Br3", "space_group": "C2/m", "property": "refractive index and optical absorption", "method": {"name": "r²SCAN+rVV10 by independent particles, moved to HSE06's gap, without excitons, local fields, phonons or spin–orbit coupling", "program": "dft", "known_error": "In our tests on 54 crystals with direct gaps over 1.2 eV, it missed the refractive index measured below the gap by 3% on average, while Abbe numbers were about a quarter too high, and absorption near the edge was often only half the measured."}, "notes": ["The onsets share the error of HSE06's gap. In our tests on 150 semiconductors to which it gave 1 to 4 eV, HSE06 missed the measured gap by 0.3 eV on average, and was up to about 1 eV too narrow in ionic ones.", "Coordinates of k are in the reciprocal axes of the conventional cell.", "The remaining notes are on the crystal's structure and ground state.", "The gap in r²SCAN+rVV10 is typically 20 to 30% too narrow, by our tests."], "caution": "Some of these results are doubtful; see the notes after them.", "structure": {"cell": {"a": 7.443, "b": 12.927, "c": 8.292, "beta": 107.82}, "sites": [["Ba", "4i", 0.3068, 0, 0.8073], ["Ba", "8j", 0.2514, 0.1864, 0.1949], ["As", "2a", 0, 0, 0], ["N", "4g", 0, 0.3316, 0], ["Br", "2d", 0, 0.5, 0.5], ["Br", "4h", 0, 0.156, 0.5]], "relaxed_in": "r²SCAN+rVV10", "starting_structure": "a calculated one from the Alexandria database"}, "values": {"refractive_index_at_long_wavelengths": 2.28, "electronic_permittivity": 5.21, "refractive_index_at_589_nm": 2.57, "refractive_index_at_589_nm_by_polarisation": {"perpendicular to the ab plane": 2.49, "along b": 2.6, "along a": 2.61}, "birefringence_at_long_wavelengths": 0.052, "birefringence_at_589_nm": 0.116, "abbe_number": null, "onset_of_direct_absorption_at_1_per_μm_eV": 2.16, "onset_above_band_gap_eV": 0.13, "onset_of_direct_absorption_at_10_per_μm_eV": 2.79, "direct_absorption_at_589_nm_per_μm": 0.75, "efficiency_of_an_ideal_solar_cell_0.5_μm_thick_by_direct_absorption_percent": 18.7}, "ground_state": {"method": "r²SCAN+rVV10", "program": "dft", "energy_above_hull_meV_per_atom": 28, "magnetic_order": "none"}, "notes_on_the_results": {"notes": ["Every transition is moved up by 0.61 eV, which makes the least direct gap 2.02 eV, as in HSE06. That is also its band gap.", "The transition across r²SCAN+rVV10's least direct gap, at the zone-boundary point k = (0.5, 0.5, −0.5), is weak: its Kane energy 2|p|²/m is 0.10 eV, as a mean over polarisations. The first transition at that point whose mean Kane energy is 1 eV or more lies 1.05 eV higher.", "Some polarisation reaches 1 per μm at 2.11 eV, and at 2.22 eV all of them do, a spread of 0.11 eV. The first polarisation lies along b and the last at 49° from c, 90° apart.", "Up to 9 eV, the mean ε₂, smoothed by 0.1 eV, has peaks of 3.7 at 3.2 eV, 5.3 at 4.6 eV and 5.1 at 6.8 eV.", "Light of 589 nm lies above the direct gap, so the index there is the real part of a complex one, which we haven't tested and which can change fast with the wavelength. The mean index rises by 0.2314 from 656 to 486 nm, for an Abbe number of 6.8, which doesn't count, since the crystal absorbs at or near those wavelengths.", "Sunlight (AM1.5G) offers 14.1 mA/cm² above the band gap of 2.02 eV, of which a film 500 nm thick on a mirror, with no reflection at its front, absorbs 11.8. With only the radiative loss of a perfect absorber with that gap, a film's efficiency would be 18.7%."]}, "run_times": {"this_property": ["HSE06 single point with band energies (12 atoms, 45 k-points, bands at 6 k-points): 26 s on 16 vCPUs (Intel Xeon).", "r²SCAN+rVV10 single point with independent-particle optics (12 atoms, 48 k-points, 150 bands, k·p interpolation between the k-points): 68 s on 4 vCPUs (Intel Xeon).", "r²SCAN+rVV10 single point with independent-particle optics (12 atoms, 48 k-points, 1 k-point for the optics, 50 empty bands): 36 s on 4 vCPUs (Intel Xeon).", "Together these used 14 vCPU-minutes."]}}